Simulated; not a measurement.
{"title": "A matched pair for the selective deposition of Mo: MoO₂Cl₂, with no inhibitor, on H-terminated Ge and on HfO₂", "precursor": "MoO₂Cl₂ [dichlorodioxomolybdenum]", "co-reactant": "H₂ [hydrogen]", "series": ["Selective deposition: MoO₂Cl₂ [dichlorodioxomolybdenum], with no inhibitor, on two surfaces. The first is each member in turn, and the second is amorphous HfO₂ with 6.7 OH per nm²"], "method": "Plane-wave PAW DFT, on periodic slabs. Learned potentials quenched any glass and proposed the poses and paths, and r²SCAN+rVV10 refined the lowest, so it gives the structures, bond lengths and charges. The other functionals' energies are single points on those structures, with hybrids only where the slab has a gap. A lower pose or path may exist, and only a few sorts of first reaction were searched.", "known_errors": "Such calculations failed our test of whether they predict a measured selectivity. A kinetic rule, which we fixed beforehand, turned their energies into a call of growth on one surface, on the other, or with no selectivity. It was right for 22 of 50 published cases (44%), where always saying “no selectivity” is right for 25. Of the 25 selective cases it got 6 and had 3 backwards, and it called 9 of the other 25 selective. Where all the functionals agreed it was right for 19 of 38. On 24 further cases it got 11, as does that same guess. This tests the slabs, the energies and that rule together, and says nothing of any one energy's accuracy. The simpler comparisons of rates that are given here weren't tested themselves, and neither they nor the methods' agreement should be read as a forecast of whether or where a film grows. Each surface is one small, ideal patch, which is taken to stay as it is. A rate is that of the most reactive site that was found, however scarce, so a face with few such sites can seem as reactive as one with many. Steps, grain boundaries, dirt, later reactions, the precursor's decomposition in the gas and the growth of nuclei are left out, so a ratio of first steps' rates isn't a film's selectivity. This method's transition states missed our check against measurements: r²SCAN+rVV10 put 18 of 19, mostly of small molecules on silicon and metals, lower against the gas than experiments do, and was off by 0.38 eV on average (76% of their mean size, or 3.7 decades in a rate at 250 °C), and rev-vdW-DF2 by 0.30 eV (59%). A second check judged r²SCAN+rVV10's mean errors by pass marks that we fixed beforehand. Its measurements are mostly of small molecules, and its desorptions mostly of weakly bound ones, near 200 K. The 55 free-energy barriers to desorption from metals were 22% off, mostly too high, which passes, but is no better than guessing one value for all (rev-vdW-DF2 was 30% off, mostly too low, and misses). Without Au and Ag r²SCAN+rVV10's error is 32%, which would miss. The 31 on bare oxides and graphite were 18% off, which passes (rev-vdW-DF2 was 29% off, and misses). The 20 prefactors of desorption were 1.5 decades off, mostly too high, which only just passes, but is no better than guessing one value for all. The 16 free-energy barriers to a first reaction on metals were 26% off, mostly too low, which misses (rev-vdW-DF2 was 26% off, mostly too low, and misses). The 14 free-energy barriers to a layer's decomposition on metals were 51% off, mostly too high, which misses, and is no better than guessing one value for all (rev-vdW-DF2 was 50% off, and misses). The worst was four times too high, in a perfect layer that left its fragments no free site, and 3 more layers gave no value. The 10 chances that a precursor reacts at a collision were 4.2 decades off, too high in 8, which misses, and is no better than guessing one value for all (rev-vdW-DF2 was 4.0 decades off, too high in 8, and misses). About half of those references are our estimates from the dose that saturates a face, whereas the calculation is for its best site. The 12 chances that H₂ or CH₄ reacts at a collision with a metal were 1.6 decades off, too high in 12, which passes (rev-vdW-DF2 was 1.0 decades off, too high in 10, and passes). The 43 full layers' densities were 27% off, which misses. On metals the outcome was right for 42 of 43 molecules that react on heating, and 18 of 27 that leave whole, which misses. Another 5 of its slowest cases hadn't ended. No rate was checked for a precursor of Mo, Ru or Hf, on a native oxide, or for any precursor on a layer. Our H-terminated Ge(100) is taken to keep all its H, but a dimer's loss of H₂ costs only 1.3 eV on average in r²SCAN+rVV10. So a hot face has some bare dimers, whose reactions are left out, and can outweigh those that are given.", "definitions": "Energies are electronic ones, in eV, with no zero-point term. A binding energy, a top and a reaction energy count from the surface and the molecule apart, and are negative where they lie lower. A reaction's top is its highest saddle, or what stands in for one, and its products may lie higher still. Its barrier is that top above the whole molecule's bound state, as it's given. No barrier was searched between that state and the gas or a path's start, so the desorption barrier is taken as the binding's size. A reaction's values are those of the site where its path was followed, and its product may lie lower at another. A table of the fastest reaction's rates takes each method's own fastest at each temperature. A star marks what is bound to the surface, and ·H a molecule or ligand that has taken up a hydrogen.", "rates": {"about": "Rates are by transition-state theory, from each named method's energies on r²SCAN+rVV10's structures, with a value for each temperature. The spread is the range of the methods' logarithms. rev-vdW-DF2 and optB88-vdW are close kin, so their agreement shows little. Gases are ideal, with their translation, rigid rotation, symmetry number and spin. Calculated vibrations are r²SCAN+rVV10's harmonic ones, of the whole molecule and of the surface's light atoms that it engages. A small imaginary one counts as real, and any under 50 cm⁻¹ is raised to that. Estimated vibrations come from a rule of ours, which turns a gas's rigid motions into soft vibrations and is fitted to calculated ones, so their prefactors are only typical ones. On 919 calculated states, most of them outside that fit, it misses the free energy's thermal part by 12% on average (about 13-fold in a rate at 280 °C), and by far more with bulky ligands, so it's shifted to match a like calculated state where there is one. Where H₂ meets a precursor's fragment, the estimate for a top or an added product is instead the median of the like calculated ones, which misses those by 7% on average. Every site is taken to cover 0.2 nm², to match the calculated one, to ignore its neighbours and to trap each molecule that strikes it while it's empty. Desorption follows from that by detailed balance. “At once” marks a constant over kT/h, about 10¹³ s⁻¹, where this theory fails and no spread is given. A reaction's rate is how fast an unreacted site is converted for good, if that were its only reaction. A product can fall back until its by-product leaves, or until a further step uses it up, which is assumed to take a second. Only the time that a site spends unreacted is counted, so a rate can exceed that step's. The rate includes the wait for a molecule, so it can't exceed the collisions, and methods that all reach that limit may still differ on the barrier. Tunnelling, other conformers and a weakly bound molecule's free gliding are left out, so the spread isn't the whole error. These are single steps on an ideal face, and not rates of growth.", "celsius": [250, 400, 550], "pressures_Pa": {"precursor": 10, "co-reactant": 100}}, "surfaces": {"H-terminated Ge": {"is": "Ge(100)-(2×1), with one H on each dimer atom", "slab's_band_edges_from_the_vacuum_eV": {"r²SCAN+rVV10": {"highest_filled": -4.93, "lowest_empty": -3.54}, "HSE06-D3(BJ)": {"highest_filled": -5.11, "lowest_empty": -3.32}}}, "HfO₂": {"is": "amorphous HfO₂ with 6.7 OH per nm²", "note": "This is one patch of 1.2 nm² of one glass, whose sites differ from each other and from other patches'.", "slab's_band_edges_from_the_vacuum_eV": {"r²SCAN+rVV10": {"highest_filled": -5.69, "lowest_empty": -1.4}, "HSE06-D3(BJ)": {"highest_filled": -6.39, "lowest_empty": -1.07}}}}, "precursor_on_the_clean_surfaces": {"H-terminated Ge": {"cell": "1.28 nm², 80 atoms before the gas, 2×2 k-points and 540 eV", "whole_molecule": {"held_by": "no bond or hydrogen bond, going by distances", "shortest_distances_Å": {"its Mo to the face's H": 2.6}, "binding_energy_eV": {"r²SCAN+rVV10": -0.47, "rev-vdW-DF2": -0.38, "optB88-vdW": -0.53, "HSE06-D3(BJ)": -0.67, "spread": "0.29 eV (62%)"}, "vibrations": "calculated", "desorption": {"log10_rate_constant_per_second": {"r²SCAN+rVV10": [13.0, "at once", "at once"], "rev-vdW-DF2": ["at once", "at once", "at once"], "optB88-vdW": [12.4, "at once", "at once"], "HSE06-D3(BJ)": [11.0, 12.2, 12.9]}}}, "fastest_reaction_by_r²SCAN+rVV10_at_400_C": {"equation": "Ge–H* + MoO₂Cl₂ → Ge–Cl* + MoHO₂Cl", "sort": "a swap of its Cl for the hydrogen of the face's Ge–H", "lengths_at_its_top_Å": {"Ge–H, parting": 1.93, "Ge–Cl, forming": 2.56, "Mo–H, forming": 1.8}, "barrier_eV": {"r²SCAN+rVV10": 0.89, "rev-vdW-DF2": 0.76, "optB88-vdW": 0.78, "HSE06-D3(BJ)": 0.84, "spread": "0.13 eV (15%)"}, "reaction_energy_with_the_by_product_in_the_gas_eV": {"r²SCAN+rVV10": 0.69, "rev-vdW-DF2": 0.61, "optB88-vdW": 0.58, "HSE06-D3(BJ)": 0.55, "spread": "0.14 eV (20%)"}, "desorption_barrier_of_the_by_product_eV": {"r²SCAN+rVV10": 0.51, "rev-vdW-DF2": 0.4, "optB88-vdW": 0.52, "HSE06-D3(BJ)": 0.67, "spread": "0.27 eV (53%)"}, "vibrations": "calculated", "log10_prefactor_per_second_at_400_C": 12.2}, "log10_rate_of_the_fastest_reaction_per_site_per_second": {"r²SCAN+rVV10": [-4.9, -3.9, -3.1], "rev-vdW-DF2": [-4.6, -3.6, -2.9], "optB88-vdW": [-3.3, -2.6, -2.1], "HSE06-D3(BJ)": [-2.5, -2.0, -1.6], "spread": [2.4, 1.9, 1.5]}, "other_reactions": [{"equation": "Ge–H* + MoO₂Cl₂ → Ge–(MoO₂Cl₂·H)*", "r²SCAN+rVV10": {"reaction_energy_eV": -0.21}, "notes_on_the_results": {"doubts": ["At 400 °C its product mostly falls back."]}}, {"equation": "Ge–H* + MoO₂Cl₂ → Ge–MoO₂Cl* + HCl", "r²SCAN+rVV10": {"reaction_energy_with_the_by_product_in_the_gas_eV": 0.44}}, {"equation": "MoO₂Cl₂ → MoO₂Cl₂*, with new covalent bonds", "doubts": ["Some of these results are doubtful; see the notes after them."], "r²SCAN+rVV10": {"reaction_energy_eV": -0.5}, "notes_on_the_results": {"doubts": ["At 400 °C its product mostly falls back.", "Its reaction energy is that of a lower form of the product, to which no way was calculated."]}}, {"equation": "MoO₂Cl₂ → MoO₂Cl* + Cl*", "doubts": ["Its top is the highest structure on the lowest way through all that DFT's search calculated, and may be no true saddle.", "Some of these results are doubtful; see the notes after them."], "r²SCAN+rVV10": {"reaction_energy_eV": 0.06}, "notes_on_the_results": {"doubts": ["At 400 °C its product mostly falls back.", "Its reaction energy is that of a lower form of the product, to which no way was calculated."]}}]}, "HfO₂": {"cell": "1.19 nm², 105 atoms before the gas, 1×1 k-points and 540 eV", "doubts": ["Some of these results are doubtful; see the notes after them."], "whole_molecule": {"held_by": "2 bonds between its Mo and the face's O, 1 bond between its O and the face's Hf, 1 hydrogen bond between its Cl and the face's H and 1 hydrogen bond between its O and the face's H", "shortest_distances_Å": {"its Mo to the face's O": 2.07, "its O to the face's Hf": 2.21, "its Cl to the face's H": 2.14}, "its_most_stretched_bond": "Mo–Cl, by 9%", "bader_charge_of_the_bound_molecule_e": -0.22, "binding_energy_eV": {"r²SCAN+rVV10": -1.92, "rev-vdW-DF2": -1.5, "optB88-vdW": -1.7, "HSE06-D3(BJ)": -1.88, "ωB97M-V": -1.86, "spread": "0.42 eV (22%)"}, "vibrations": "calculated", "desorption": {"log10_prefactor_per_second_at_400_C": 18.1, "log10_rate_constant_per_second": {"r²SCAN+rVV10": [0.8, 4.7, 7.1], "rev-vdW-DF2": [4.8, 7.8, 9.7], "optB88-vdW": [3.0, 6.4, 8.5], "HSE06-D3(BJ)": [1.3, 5.0, 7.4], "ωB97M-V": [1.4, 5.1, 7.5], "spread": [4.0, 3.1, 2.6]}}}, "fastest_reaction_by_r²SCAN+rVV10_at_400_C": {"equation": "O–H* + MoO₂Cl₂ → O–MoO₂Cl* + HCl", "doubts": ["Some of these results are doubtful; see the notes after them."], "sort": "exchange of its Cl with the face's O–H", "lengths_at_its_top_Å": {"O–H, parting": 1.37, "H–Cl, forming": 1.44, "Mo–O, forming": 1.89}, "barrier_eV": {"r²SCAN+rVV10": 0.59, "rev-vdW-DF2": 0.48, "optB88-vdW": 0.54, "HSE06-D3(BJ)": 0.46, "ωB97M-V": 0.71, "spread": "0.25 eV (42%)"}, "reaction_energy_with_the_by_product_in_the_gas_eV": {"r²SCAN+rVV10": -1.02, "rev-vdW-DF2": -0.77, "optB88-vdW": -0.89, "HSE06-D3(BJ)": -1.1, "ωB97M-V": -1.01, "spread": "0.33 eV (32%)"}, "the_same_with_the_product_settled_to_a_lower_form_which_the_rates_do_not_use_eV": {"r²SCAN+rVV10": -1.22, "rev-vdW-DF2": -0.93, "optB88-vdW": -1.05, "HSE06-D3(BJ)": -1.31, "ωB97M-V": -1.21, "spread": "0.38 eV (31%)"}, "desorption_barrier_of_the_by_product_eV": {"r²SCAN+rVV10": 0.36, "rev-vdW-DF2": 0.33, "optB88-vdW": 0.36, "HSE06-D3(BJ)": 0.38, "ωB97M-V": 0.28, "spread": "0.10 eV (28%)"}, "vibrations": "calculated", "log10_prefactor_per_second_at_400_C": 12.4, "notes_on_the_results": {"doubts": ["An approximate top stands in for its transition state, so its rate is rough.", "Its top is a saddle that a separate search of ours found, and wasn't converged again here."]}}, "log10_rate_of_the_fastest_reaction_per_site_per_second": {"r²SCAN+rVV10": [4.2, 4.2, 4.1], "rev-vdW-DF2": [4.2, 4.2, 4.0], "optB88-vdW": [4.2, 4.2, 4.1], "HSE06-D3(BJ)": [4.2, 4.2, 4.1], "ωB97M-V": [4.2, 4.2, 4.1], "spread": [0.0, 0.0, 0.1]}, "other_reactions": [{"equation": "MoO₂Cl₂ → MoO₂Cl* + Cl*", "doubts": ["Some of these results are doubtful; see the notes after them."], "r²SCAN+rVV10": {"reaction_energy_eV": -1.87}, "notes_on_the_results": {"doubts": ["At 400 °C its product mostly falls back.", "One of its bonds parts where no saddle was located, so its saddle is that of another stage.", "Its saddle is very loose, or another motion's."]}}, {"equation": "O–H* + MoO₂Cl₂ → O–MoOCl₂(OH)*", "doubts": ["Some of these results are doubtful; see the notes after them."], "r²SCAN+rVV10": {"reaction_energy_eV": -1.96}, "notes_on_the_results": {"doubts": ["At 400 °C its product mostly falls back.", "Its reaction energy is that of a lower form of the product, to which no way was calculated."]}}], "notes_on_the_results": {"doubts": ["D3's coefficients for Mo switch near these structures, by a step of about 0.09 eV for each such atom, so HSE06-D3(BJ)'s values are less sure."]}}}, "co_reactant_on_what_the_precursor_leaves_at_250_C": {"HfO₂": {"the_fragment": "It's the product of O–H* + MoO₂Cl₂ → O–MoO₂Cl* + HCl. The fragment is taken as given. By r²SCAN+rVV10 at 250 °C and 10 Pa it forms at 10^4.2 s⁻¹ for each site. That first reaction has doubts of its own. An atom that is called the face's may be the fragment's.", "cell": "1.19 nm², 108 atoms before the gas, 1×1 k-points and 540 eV", "doubts": ["Some of these results are doubtful; see the notes after them."], "whole_molecule": {"held_by": "no bond or hydrogen bond, going by distances", "shortest_distances_Å": {"its H to the face's Hf": 3.26}, "bader_charge_of_the_bound_molecule_e": 0.0, "binding_energy_eV": {"r²SCAN+rVV10": -0.11, "rev-vdW-DF2": -0.09, "optB88-vdW": -0.12, "HSE06-D3(BJ)": -0.13, "ωB97M-V": -0.13, "spread": "0.04 eV (36%)"}, "vibrations": "calculated", "desorption": {"log10_prefactor_per_second_at_400_C": 12.9, "log10_rate_constant_per_second": {"r²SCAN+rVV10": [12.9, 12.9, 12.9], "rev-vdW-DF2": ["at once", 13.1, 13.0], "optB88-vdW": [12.8, 12.9, 12.8], "HSE06-D3(BJ)": [12.7, 12.8, 12.8], "ωB97M-V": [12.7, 12.8, 12.8], "spread": [null, 0.3, 0.2]}}}, "fastest_reaction_by_r²SCAN+rVV10_at_400_C": {"equation": "MoO₂Cl* + H₂ → MoHO₂* + HCl", "sort": "transfer of its hydrogen to the fragment's Cl", "lengths_at_its_top_Å": {"H–H, parting": 0.98, "H–Cl, forming": 1.57, "Mo–H, forming": 1.86}, "barrier_eV": {"r²SCAN+rVV10": 1.25, "rev-vdW-DF2": 1.19, "optB88-vdW": 1.25, "HSE06-D3(BJ)": 1.26, "ωB97M-V": 1.45, "spread": "0.26 eV (21%)"}, "top_eV": {"r²SCAN+rVV10": 1.14, "rev-vdW-DF2": 1.1, "optB88-vdW": 1.13, "HSE06-D3(BJ)": 1.13, "ωB97M-V": 1.32, "spread": "0.22 eV (19%)"}, "reaction_energy_with_the_by_product_in_the_gas_eV": {"r²SCAN+rVV10": 1.45, "rev-vdW-DF2": 1.33, "optB88-vdW": 1.4, "HSE06-D3(BJ)": 1.32, "ωB97M-V": 1.21, "spread": "0.24 eV (17%)"}, "desorption_barrier_of_the_by_product_eV": {"r²SCAN+rVV10": 0.41, "rev-vdW-DF2": 0.37, "optB88-vdW": 0.4, "HSE06-D3(BJ)": 0.39, "ωB97M-V": 0.15, "spread": "0.26 eV (63%)"}, "vibrations": "calculated", "log10_prefactor_per_second_at_400_C": 10.5}, "log10_rate_of_the_fastest_reaction_per_site_per_second": {"r²SCAN+rVV10": [-7.9, -5.2, -3.6], "rev-vdW-DF2": [-7.3, -4.9, -3.4], "optB88-vdW": [-7.6, -5.1, -3.5], "HSE06-D3(BJ)": [-7.6, -5.1, -3.5], "ωB97M-V": [-9.5, -6.6, -4.7], "spread": [2.2, 1.7, 1.3]}, "other_reactions": [{"equation": "MoO₂Cl* + H₂ → MoHOCl(OH)*", "r²SCAN+rVV10": {"top_eV": 1.35, "reaction_energy_eV": 0.51}, "notes_on_the_results": {"doubts": ["At 400 °C its product mostly falls back."]}}], "notes_on_the_results": {"doubts": ["D3's coefficients for Mo switch near these structures, by a step of about 0.09 eV for each such atom, so HSE06-D3(BJ)'s values are less sure."]}}}, "comparison": {"about": "These are calculated steps on ideal slabs, and no forecast of whether or where a film grows, even where the methods agree. A rule that we built on such steps called 22 of 50 published cases of selective deposition rightly (44%), where always saying “no selectivity” gets 25. What follows comes from the same states as the rates above. The precursor's uptake is how often an empty site gains it for at least a second. Where the bound molecule stays that long, every collision is assumed to count, less any that a calculated saddle before that state turns back. Otherwise it's the collisions times the chance of its likeliest reaction that leaves its central atom there. It has a range where a product can fall back or carry that atom off, or where the whole molecule, if it ignored its neighbours, would fill most sites but leaves within a second, as the further step that uses that state up takes a second or no time. Where r²SCAN+rVV10 has a by-product leave within that second, its calculated exit is the further step, and gives no range.", "log10_of_the_precursor's_uptake_on_H-terminated Ge_over_that_on_HfO₂": {"r²SCAN+rVV10": ["-10.4 to -8.3", "-8.8 to -7.4", "-7.8 to -6.7"], "rev-vdW-DF2": ["-10.7 to -8.3", "-9.1 to -7.4", "-7.9 to -6.6"], "optB88-vdW": ["-9.8 to -7.0", "-8.4 to -6.3", "-7.4 to -5.9"], "HSE06-D3(BJ)": ["-8.0 to -6.3", "-7.0 to -5.8", -6.3], "spread": [2.7, 2.1, 1.6]}, "at_400_C": "By r²SCAN+rVV10, on H-terminated Ge the precursor is taken up by reacting (Ge–H* + MoO₂Cl₂ → Ge–MoO₂Cl* + HCl), at about 10^-5 s⁻¹, or at about 10^-3 s⁻¹ if the product of another path (Ge–H* + MoO₂Cl₂ → Ge–(MoO₂Cl₂·H)*), which can fall back, is used up at once. On H-terminated Ge every H is taken to stay, but some may leave as H₂ at this temperature, and the uptake at the freed atoms, which is left out, could be far faster and so overturn any lead of the other face's. On H-terminated Ge the precursor also reacts and leaves again (Ge–H* + MoO₂Cl₂ → Ge–Cl* + MoHO₂Cl), at about 10^-4 s⁻¹, which doesn't deposit its central atom but changes the face. On HfO₂ the precursor is taken up by reacting (O–H* + MoO₂Cl₂ → O–MoO₂Cl* + HCl), at very roughly 10^4 s⁻¹. On HfO₂ the top is approximate, so the rate is rough. Its calculated uptake is at least tenfold faster on HfO₂ by all 4 methods."}}